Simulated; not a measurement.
{"formula": "Ge3Si13", "space_group": "P1", "property": "electric field gradients and quadrupole couplings", "method": {"name": "r²SCAN", "program": "dft", "known_error": "In our tests on 74 crystals, 83 quadrupole couplings of various elements lay typically 10% from the measured ones, and within 25% four times in five, though small ones can be far off."}, "notes": ["The gradients are for atoms at rest. Vzz is the tensor's principal value of largest size. A coupling is the size of eQVzz/h, for the isotope's tabulated quadrupole moment Q (Stone, IAEA, INDC(NDS)-0833, 2021). A site's number counts its element's sites in the structure's order."], "caution": "Some of these results are doubtful; see the notes after them.", "structure": {"cell": {"a": 6.714, "b": 8.667, "c": 12.257, "alpha": 106.43, "beta": 90, "gamma": 104.97}, "sites": [["Ge", "1a", 0, 0, 0], ["Ge", "1a", 0.0032, 0.497, 0.2536], ["Ge", "1a", 0.1283, 0.8701, 0.1274], ["Ge", "1a", 0.1905, 0.0639, 0.3193], ["Ge", "1a", 0.3793, 0.6246, 0.8759], ["Ge", "1a", 0.8143, 0.4341, 0.9385], ["Si", "1a", 0.0653, 0.1853, 0.6891], ["Si", "1a", 0.0655, 0.6875, 0.4431], ["Si", "1a", 0.13, 0.3708, 0.8758], ["Si", "1a", 0.1901, 0.5599, 0.5647], ["Si", "1a", 0.2516, 0.7503, 0.7496], ["Si", "1a", 0.2558, 0.2512, 0.0017], ["Si", "1a", 0.3173, 0.9346, 0.4436], ["Si", "1a", 0.3197, 0.4359, 0.189], ["Si", "1a", 0.3789, 0.1247, 0.6286], ["Si", "1a", 0.4431, 0.3147, 0.3156], ["Si", "1a", 0.4449, 0.8107, 0.0662], ["Si", "1a", 0.5025, 0.9987, 0.7522], ["Si", "1a", 0.5033, 0.4998, 0.5024], ["Si", "1a", 0.5612, 0.1819, 0.9396], ["Si", "1a", 0.566, 0.6866, 0.1912], ["Si", "1a", 0.6273, 0.3732, 0.626], ["Si", "1a", 0.6268, 0.8721, 0.3786], ["Si", "1a", 0.6854, 0.0616, 0.0664], ["Si", "1a", 0.6932, 0.5614, 0.8108], ["Si", "1a", 0.7492, 0.2452, 0.2538], ["Si", "1a", 0.7527, 0.7488, 0.5031], ["Si", "1a", 0.8139, 0.937, 0.6888], ["Si", "1a", 0.8719, 0.123, 0.3798], ["Si", "1a", 0.8734, 0.6217, 0.1282], ["Si", "1a", 0.9395, 0.8102, 0.8105], ["Si", "1a", 0.9394, 0.3113, 0.5655]], "relaxed_in": "r²SCAN", "starting_structure": "a calculated one from the Open Quantum Materials Database"}, "values": {"sites": {"Ge1": {"Vzz_1e21_V_per_m2": 1.88, "asymmetry": 0.21, "Vzz_axis": "towards a neighbouring Ge", "isotope": "73Ge", "quadrupole_coupling_size_MHz": 8.89, "highest_NQR_line_MHz": 1.48}, "Ge2": {"Vzz_1e21_V_per_m2": -0.42, "asymmetry": 0.62, "Vzz_axis": "towards a neighbouring Si", "isotope": "73Ge", "quadrupole_coupling_size_MHz": 1.99, "highest_NQR_line_MHz": 0.321}, "Ge3": {"Vzz_1e21_V_per_m2": -2.5, "asymmetry": 0.91, "Vzz_axis": "at 31° to its shortest bond (to Si)", "isotope": "73Ge", "quadrupole_coupling_size_MHz": 11.8, "highest_NQR_line_MHz": 1.83}, "Ge4": {"Vzz_1e21_V_per_m2": 1.77, "asymmetry": 0.13, "Vzz_axis": "towards a neighbouring Ge", "isotope": "73Ge", "quadrupole_coupling_size_MHz": 8.39, "highest_NQR_line_MHz": 1.4}, "Ge5": {"Vzz_1e21_V_per_m2": -0.19, "asymmetry": 0.65, "Vzz_axis": "at 17° to its shortest bond (to Si)", "isotope": "73Ge", "quadrupole_coupling_size_MHz": 0.898, "highest_NQR_line_MHz": 0.145}, "Ge6": {"Vzz_1e21_V_per_m2": 0.22, "asymmetry": 0.91, "Vzz_axis": "at 78° to its shortest bond (to Si)", "isotope": "73Ge", "quadrupole_coupling_size_MHz": 1.05, "highest_NQR_line_MHz": 0.163}, "Si1": {"Vzz_1e21_V_per_m2": -0.127, "asymmetry": 0.42}, "Si2": {"Vzz_1e21_V_per_m2": 0.83, "asymmetry": 0.14}, "Si3": {"Vzz_1e21_V_per_m2": -0.83, "asymmetry": 0.89}, "Si4": {"Vzz_1e21_V_per_m2": 0.177, "asymmetry": 0.74}, "Si5": {"Vzz_1e21_V_per_m2": 0.84, "asymmetry": 0.05}, "Si6": {"Vzz_1e21_V_per_m2": 0.82, "asymmetry": 0.36}, "Si7": {"Vzz_1e21_V_per_m2": 0.81, "asymmetry": 0.15}, "Si8": {"Vzz_1e21_V_per_m2": 0.82, "asymmetry": 0.04}, "Si9": {"Vzz_1e21_V_per_m2": 0.133, "asymmetry": 0.82}, "Si10": {"Vzz_1e21_V_per_m2": 0.83, "asymmetry": 0.16}, "Si11": {"Vzz_1e21_V_per_m2": -0.82, "asymmetry": 0.94}, "Si12": {"Vzz_1e21_V_per_m2": 0.114, "asymmetry": 0.37}, "Si13": {"Vzz_1e21_V_per_m2": -0.131, "asymmetry": 0.89}, "Si14": {"Vzz_1e21_V_per_m2": 0.88, "asymmetry": 0.22}, "Si15": {"Vzz_1e21_V_per_m2": 0.178, "asymmetry": 0.64}, "Si16": {"Vzz_1e21_V_per_m2": -0.23, "asymmetry": 0.31}, "Si17": {"Vzz_1e21_V_per_m2": -0.089, "asymmetry": 0.74}, "Si18": {"Vzz_1e21_V_per_m2": 0.84, "asymmetry": 0.23}, "Si19": {"Vzz_1e21_V_per_m2": 0.88, "asymmetry": 0.96}, "Si20": {"Vzz_1e21_V_per_m2": 0.82, "asymmetry": 0.14}, "Si21": {"Vzz_1e21_V_per_m2": 0.09, "asymmetry": 0.96}, "Si22": {"Vzz_1e21_V_per_m2": 0.148, "asymmetry": 0.79}, "Si23": {"Vzz_1e21_V_per_m2": 0.76, "asymmetry": 0.03}, "Si24": {"Vzz_1e21_V_per_m2": -0.79, "asymmetry": 0.25}, "Si25": {"Vzz_1e21_V_per_m2": 0.85, "asymmetry": 0.04}, "Si26": {"Vzz_1e21_V_per_m2": 0.137, "asymmetry": 0.84}}}, "ground_state": {"method": "r²SCAN", "program": "dft", "energy_above_hull_meV_per_atom": 5, "magnetic_order": "none"}, "notes_on_the_results": {"notes": ["By Löwdin's projections, Ge1's p orbital along the axis of Vzz holds 0.92 electrons, and the two across it 0.94 each on average; Ge3's p orbital along the axis of Vzz holds 0.94 electrons, and the two across it 0.91 each on average; Ge4's p orbital along the axis of Vzz holds 0.92 electrons, and the two across it 0.94 each on average. These counts move charge from anions to cations, so they compare only between sites with like neighbours, and to about 0.03 electron. In our tests an imbalance of under 0.2 electron followed the gradient poorly.", "Where the asymmetry is near 1, Vzz's sign and axis say little.", "The remaining notes are on the crystal's structure and ground state.", "At its size, the gap in r²SCAN is typically 20 to 40% too narrow, by our tests, and can be under half the real one."]}, "run_times": {"this_property": ["r²SCAN single point with electric field gradients (32 atoms, 64 k-points): 32 s on 16 vCPUs (AMD EPYC).", "r²SCAN single point (32 atoms, 64 k-points): 38 s on 16 vCPUs (AMD EPYC).", "Together these used 19 vCPU-minutes."]}}